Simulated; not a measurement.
{"material": "amorphous Hf₅₂Al₃₅Ti₁₃ oxide", "family": "amorphous high-κ oxides", "design": {"base": "Hf", "second": "Ti", "second_percent": 13, "third": "Al", "third_percent": 35, "fourth": null, "fourth_percent": 0, "nitrogen": 0}, "nominal_atomic_percent": {"Al": 12.39, "Hf": 18.41, "O": 64.6, "Ti": 4.6}, "method": "One cell of this glass, which learned potentials quenched from the melt and DFT then relaxed. One cell's values scatter about the glass's. Springs kept the hot anions from pairing. So fast a quench leaves more disorder than a real glass has, and the composition may really crystallise or unmix. VASP then calculated the cells in r²SCAN+rVV10 at one k-point, without spin. A cell counts as relaxed if no force is over 0.15 eV/Å. A learned potential proposes how the ions follow a strain or a field, and directions in which it slides are pinned. That can leave one cell's modulus a fifth too high. The moduli are Voigt's averages, an upper bound. Neighbours are counted within 1.32 times the cation's usual distance to its three nearest anions, and their means are over the cations. The mean bond length averages each kind of bond's median. The formation energy is from the elements' crystals and molecules, whose runs had their own cutoff and k-meshes, with no correction. The electrons' responses are plain r²SCAN's. The spectrum is of independent electrons on a finer mesh, with the empty bands raised by HSE06's shift. Tauc's line is fitted where α is 30,000 to 200,000 per cm, and no gap is given where it ends well below the cells' lowest transitions. The index is at 633 nm, from ε∞ in a finite field, with that spectrum's dispersion.", "check_against_measurements": {"summary": "Against measurements on dense films and bulk glasses of oxides and oxynitrides, this method's mean error, and its root-mean-square error in a change, were: density 1% low and 5% (45 cases); Young's modulus 18% low and 21% (29 cases); index 1% high and 3% (34 cases); dielectric constant κ 3% low and 37% (76 cases); Tauc gap 13% low and 23% (31 cases, and 1 with no value). Over amorphous materials of all sorts, they were 1% high and 2% for 50 bond lengths, and 1% high and 13% for 53 coordination numbers. No formation energy or thermal conductivity was compared.", "properties": {"density": {"bar": "met", "least_change_taken_as_resolved": "12%"}, "Young's modulus": {"bar": "missed, with an error in a change of 21% (23% among films), against a bar of 11% and 64% for predicting no change", "least_change_taken_as_resolved": "26%"}, "refractive index": {"bar": "missed, with an error in a change of 4.1% among films, against a bar of 3.5% and 19% for predicting no change", "least_change_taken_as_resolved": "7%"}, "dielectric constant κ": {"bar": "missed, with an error in a change of 37% (45% among films), against a bar of 15% and 90% for predicting no change", "least_change_taken_as_resolved": "57%"}, "Tauc gap": {"bar": "missed, with an error in a change of 23%, against a bar of 9% and 39% for predicting no change", "least_change_taken_as_resolved": "26%"}, "mean bond length": {"bar": "missed, with an error in a change of 2.7% among films, against a bar of 2% and 22% for predicting no change", "least_change_taken_as_resolved": "4%"}, "mean coordination number": {"bar": "missed, with an error in a change of 13% (15% among films), against a bar of 10% and 69% for predicting no change", "least_change_taken_as_resolved": "17%"}}}, "atoms_in_the_cell": {"Al": 12, "Hf": 18, "O": 64, "Ti": 5}, "density_g_per_cm3": 7.057, "youngs_modulus_gpa": 168.088, "mean_coordination": 5.886, "mean_bond_length_angstrom": 2.016, "formation_energy_ev_per_atom": -3.513, "static_dielectric_constant": 16.199, "refractive_index": 2.027, "tauc_gap_ev": 4.37, "bulk_modulus_gpa": 129.206, "shear_modulus_gpa": 65.497, "electronic_dielectric_constant": 3.989, "hse06_gap_between_levels_at_gamma_ev": 4.497, "failures": [], "structure_from_the_learned_potential": {"cubic_cell_side_angstrom": 10.439, "positions_angstrom": {"Al": [[9.206, 1.55, 4.828], [0.677, 0.611, 6.336], [9.629, 3.437, 0.291], [4.795, 8.355, 2.431], [3.842, 1.821, 6.081], [8.343, 7.083, 6.979], [7.451, 2.325, 8.719], [5.941, 5.901, 2.886], [10.306, 0.654, 1.767], [8.394, 5.339, 1.792], [7.166, 8.314, 4.662], [2.215, 6.923, 3.579]], "Hf": [[3.795, 3.886, 3.569], [3.173, 5.859, 0.438], [10.045, 5.151, 8.67], [6.965, 7.044, 9.985], [7.413, 9.888, 1.661], [5.992, 0.957, 4.483], [5.116, 4.179, 8.598], [0.117, 7.544, 0.912], [4.73, 6.743, 6.107], [2.115, 2.926, 8.351], [9.184, 9.85, 9.137], [6.276, 9.7, 7.299], [2.049, 10.081, 8.83], [2.082, 2.628, 0.971], [9.452, 6.007, 4.379], [6.776, 4.139, 5.611], [10.046, 9.193, 4.149], [3.279, 0.202, 2.755]], "O": [[6.02, 8.602, 0.896], [8.815, 7.79, 5.251], [0.8, 3.659, 9.796], [3.757, 9.481, 1.171], [4.51, 8.839, 6.441], [6.935, 6.15, 1.328], [0.176, 2.215, 5.659], [2.233, 1.45, 9.778], [3.168, 8.655, 3.433], [1.932, 8.856, 7.186], [1.643, 0.768, 1.857], [5.106, 5.837, 9.841], [1.391, 10.076, 4.905], [2.975, 7.266, 5.24], [0.098, 2.475, 1.42], [7.477, 0.574, 8.606], [0.049, 6.697, 7.409], [1.814, 6.884, 1.754], [9.507, 0.011, 5.718], [0.571, 9.014, 9.832], [0.962, 4.176, 7.19], [8.526, 8.32, 0.156], [3.773, 2.132, 2.254], [8.163, 6.161, 8.601], [4.356, 6.608, 2.001], [2.33, 5.147, 4.217], [5.122, 2.801, 4.849], [8.309, 8.723, 7.786], [6.964, 9.912, 5.376], [8.885, 3.236, 9.124], [5.516, 4.146, 2.304], [8.079, 8.983, 3.212], [8.399, 5.358, 6.105], [6.705, 3.2, 7.436], [0.616, 7.375, 4.245], [7.644, 2.321, 4.92], [9.528, 5.338, 0.301], [9.525, 0.756, 3.316], [10.324, 4.256, 4.197], [3.014, 8.004, 9.499], [5.394, 0.953, 6.576], [3.253, 6.161, 7.526], [5.136, 5.311, 4.54], [3.846, 3.172, 7.344], [5.894, 7.559, 3.69], [6.636, 7.558, 6.285], [7.629, 5.25, 3.593], [5.882, 8.299, 8.825], [2.718, 4.392, 1.749], [5.696, 5.276, 7.032], [9.467, 6.582, 2.424], [0.081, 9.181, 2.095], [6.171, 2.863, 9.949], [0.202, 0.429, 8.113], [5.47, 10.021, 2.972], [2.633, 2.744, 4.874], [8.15, 3.598, 1.395], [8.924, 0.423, 0.573], [4.185, 10.313, 8.919], [1.252, 6.246, 9.634], [3.323, 3.949, 9.732], [3.865, 0.443, 4.747], [6.801, 1.397, 2.246], [2.339, 1.142, 7.079]], "Ti": [[4.508, 8.963, 9.972], [1.856, 7.124, 8.016], [2.977, 9.104, 5.443], [6.458, 2.927, 1.376], [1.202, 3.828, 5.31]]}}, "structure_relaxed_by_dft": {"cubic_cell_side_angstrom": 10.414, "positions_angstrom": {"Al": [[9.191, 1.547, 4.836], [0.689, 0.597, 6.333], [9.595, 3.436, 0.293], [4.781, 8.333, 2.424], [3.846, 1.816, 6.062], [8.358, 7.067, 6.971], [7.411, 2.318, 8.701], [5.927, 5.888, 2.884], [10.27, 0.666, 1.768], [8.373, 5.322, 1.809], [7.147, 8.288, 4.658], [2.216, 6.908, 3.56]], "Hf": [[3.791, 3.879, 3.552], [3.155, 5.849, 0.42], [10.005, 5.12, 8.625], [6.945, 7.012, 9.965], [7.393, 9.847, 1.65], [5.995, 0.953, 4.466], [5.096, 4.171, 8.566], [0.1, 7.517, 0.899], [4.726, 6.728, 6.083], [2.104, 2.919, 8.322], [9.163, 9.834, 9.121], [6.262, 9.681, 7.29], [2.053, 10.056, 8.826], [2.07, 2.628, 0.96], [9.446, 5.991, 4.383], [6.763, 4.133, 5.591], [10.017, 9.168, 4.134], [3.269, 0.208, 2.739]], "O": [[5.998, 8.557, 0.896], [8.796, 7.767, 5.238], [0.787, 3.647, 9.763], [3.739, 9.462, 1.157], [4.508, 8.814, 6.424], [6.921, 6.143, 1.342], [0.192, 2.204, 5.664], [2.246, 1.451, 9.746], [3.167, 8.63, 3.419], [1.935, 8.843, 7.174], [1.63, 0.772, 1.848], [5.095, 5.83, 9.822], [1.402, 10.056, 4.89], [2.962, 7.252, 5.231], [0.088, 2.481, 1.426], [7.447, 0.568, 8.6], [0.009, 6.705, 7.378], [1.801, 6.87, 1.739], [9.494, 0.003, 5.716], [0.566, 8.979, 9.801], [0.96, 4.192, 7.159], [8.492, 8.317, 0.17], [3.778, 2.125, 2.228], [8.138, 6.138, 8.585], [4.334, 6.584, 2.005], [2.33, 5.137, 4.204], [5.11, 2.791, 4.839], [8.293, 8.702, 7.773], [6.95, 9.885, 5.367], [8.848, 3.233, 9.098], [5.508, 4.142, 2.303], [8.052, 8.958, 3.211], [8.406, 5.33, 6.111], [6.679, 3.191, 7.416], [0.621, 7.355, 4.235], [7.634, 2.32, 4.914], [9.501, 5.334, 0.307], [9.501, 0.758, 3.322], [10.3, 4.227, 4.159], [2.997, 7.977, 9.48], [5.388, 0.954, 6.567], [3.249, 6.144, 7.516], [5.121, 5.293, 4.527], [3.831, 3.171, 7.314], [5.864, 7.54, 3.699], [6.632, 7.526, 6.274], [7.612, 5.232, 3.606], [5.874, 8.273, 8.801], [2.711, 4.384, 1.74], [5.685, 5.266, 7.011], [9.442, 6.571, 2.432], [0.067, 9.165, 2.084], [6.136, 2.847, 9.923], [0.212, 0.444, 8.106], [5.469, 9.994, 2.949], [2.633, 2.724, 4.846], [8.113, 3.592, 1.386], [8.899, 0.442, 0.571], [4.183, 10.282, 8.893], [1.235, 6.226, 9.592], [3.297, 3.958, 9.696], [3.871, 0.436, 4.728], [6.796, 1.392, 2.253], [2.348, 1.131, 7.061]], "Ti": [[4.499, 8.924, 9.942], [1.833, 7.102, 7.974], [2.983, 9.09, 5.422], [6.425, 2.906, 1.373], [1.2, 3.809, 5.279]]}}, "run_times": ["melt and quench on the learned potential PET-MAD-S 1.6 (with VASP's single points, to correct its pressure), 6 runs (96 to 99 atoms): 5,715 to 6,607 s each on 4 vCPUs (AMD EPYC, Intel Xeon).", "r²SCAN+rVV10 relaxation in VASP, 6 runs (96 to 99 atoms): 305 to 5,343 s each on 16 vCPUs (AMD EPYC, Intel Xeon).", "r²SCAN response to a field in VASP, 4 runs (96 to 99 atoms): 705 to 1,141 s each on 16 vCPUs (AMD EPYC, Intel Xeon).", "r²SCAN+rVV10 force constants in VASP, 4 runs (96 to 99 atoms): 689 to 1,286 s each on 16 vCPUs (AMD EPYC, Intel Xeon).", "r²SCAN+rVV10 elastic constants in VASP, 6 runs (96 to 99 atoms): 927 to 1,545 s each on 16 vCPUs (AMD EPYC, Intel Xeon).", "HSE06 levels in VASP, 4 runs (96 to 99 atoms): 115 to 273 s each on 16 vCPUs (AMD EPYC, Intel Xeon).", "r²SCAN optical spectrum in VASP, 4 runs (96 to 99 atoms): 536 to 832 s each on 16 vCPUs (AMD EPYC, Intel Xeon)."]}